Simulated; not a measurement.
{"formula": "ZnCrN2", "space_group": "Pna2_1", "property": "electric field gradients and quadrupole couplings", "method": {"name": "r²SCAN", "program": "dft", "known_error": "In our tests on 74 crystals, none a known magnet or with a U, 83 quadrupole couplings lay typically 10% from the measured ones, but small ones can be far off, and in four salts with nearly degenerate d orbitals Fe's Mössbauer splittings were mostly 1.6 to 3 times too large."}, "notes": ["The gradients are for atoms at rest. Vzz is the tensor's principal value of largest size. A coupling is the size of eQVzz/h, for the isotope's tabulated quadrupole moment Q (Stone, IAEA, INDC(NDS)-0833, 2021). A site's number counts its element's sites in the structure's order.", "The gradients are those of the magnetic state, whose order, uneven filling of the orbitals or slight distortion can give a site a gradient or an asymmetry that the structure's symmetry forbids. Where it makes a site's atoms differ, the largest is given. An NQR line leaves out the hyperfine field of that order, which would split it.", "The remaining notes are on the crystal's structure and ground state.", "r²SCAN can give a metal moments that are too large, or that the real one lacks, and can choose the wrong order."], "caution": "Some of these results are doubtful; see the notes after them.", "values": {"sites": {"Zn": {"Vzz_1e21_V_per_m2": -0.63, "asymmetry": 0.42, "isotope": "67Zn", "quadrupole_coupling_size_MHz": 1.85, "highest_NQR_line_MHz": 0.539}, "Cr": {"Vzz_1e21_V_per_m2": 1.29, "asymmetry": 0.66, "isotope": "53Cr", "quadrupole_coupling_size_MHz": 4.68, "highest_NQR_line_MHz": 2.51}, "N1": {"Vzz_1e21_V_per_m2": -0.41, "asymmetry": 0.65, "Vzz_axis": "towards a neighbouring Cr", "isotope": "14N", "quadrupole_coupling_size_MHz": 0.201, "highest_NQR_line_MHz": 0.183}, "N2": {"Vzz_1e21_V_per_m2": -0.77, "asymmetry": 0.35, "Vzz_axis": "at 25° to its shortest bond (to Cr)", "isotope": "14N", "quadrupole_coupling_size_MHz": 0.379, "highest_NQR_line_MHz": 0.318}}}, "structure": {"cell": {"a": 5.511, "b": 6.328, "c": 5.162}, "sites": [["Zn", "4a", 0.0891, 0.122, 0], ["Cr", "4a", 0.076, 0.6268, 0.0025], ["N", "4a", 0.0667, 0.612, 0.641], ["N", "4a", 0.1007, 0.1394, 0.6058]], "relaxed_in": "r²SCAN", "starting_structure": "a calculated one from the Materials Project"}, "ground_state": {"method": "r²SCAN", "program": "dft", "energy_above_hull_meV_per_atom": 57, "magnetic_order": "ferromagnetic"}, "notes_on_the_results": {"notes": ["By Löwdin's projections, N1's p orbital along the axis of Vzz holds 1.42 electrons, and the two across it 1.50 each on average; N2's p orbital along the axis of Vzz holds 1.42 electrons, and the two across it 1.50 each on average. These counts move charge from anions to cations, so they compare only between sites with like neighbours, and to about 0.03 electron. In our tests an imbalance of under 0.2 electron followed the gradient poorly.", "At Zn and Cr, a coarser mesh of k-points may change the gradient by up to a quarter, or by 0.04 × 10²¹ V/m² where it is small.", "The remaining notes are on the crystal's structure and ground state.", "The ground state's bands, in r²SCAN, touch or overlap only slightly, and that functional can close a real gap."]}, "run_times": {"this_property": ["r²SCAN single point with electric field gradients, 2 runs (16 atoms, spin-polarised): 50 s (490 k-points) and 65 s (1,008 k-points) on 16 vCPUs (AMD EPYC).", "r²SCAN single point (16 atoms, 490 k-points, spin-polarised): 53 s on 16 vCPUs (AMD EPYC).", "Together these used 45 vCPU-minutes."]}}